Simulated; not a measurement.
{"formula": "Sc4Ru3Ag", "space_group": "R-3m", "property": "plasma frequency and Fermi velocity", "method": {"name": "r²SCAN", "program": "The DFT code and BoltzTraP2 26.3.1", "known_error": "In our tests on 28 metals, its plasma frequencies missed the measured ones by 13% in the median and were mostly too high, most of all in the magnets Fe and FeSn, at 1.7 and 2.6 times the measured."}, "notes": ["BoltzTraP2 interpolated the bands from 1175 irreducible k-points. The sums over the Fermi surface are at 300 K, without spin–orbit coupling. The plasma frequency is Drude's, unscreened. All electrons are taken to have one mean free path λ, which isn't calculated. Correlations that make electrons heavier are left out."], "values": {"plasma_frequency_eV": 4.54, "rms_fermi_velocity_1e5_m_per_s": 5.73, "resistivity_times_mean_free_path_1e-16_ohm_m2": 14.6, "lowest_plasma_frequency_eV": 4.52, "highest_plasma_frequency_eV": 4.56, "resistivity_times_mean_free_path_along_best_axis_1e-16_ohm_m2": 14.5, "resistivity_times_mean_free_path_along_worst_axis_1e-16_ohm_m2": 14.7}, "structure": {"cell": {"a": 4.594, "c": 22.298}, "sites": [["Sc", "6c", 0, 0, 0.1205], ["Sc", "6c", 0, 0, 0.3707], ["Ru", "3a", 0, 0, 0], ["Ru", "6c", 0, 0, 0.2489], ["Ag", "3b", 0, 0, 0.5]], "relaxed_in": "r²SCAN", "starting_structure": "a calculated one from the Alexandria database"}, "ground_state": {"method": "r²SCAN", "program": "dft", "energy_above_hull_meV_per_atom": 17, "magnetic_order": "none"}, "notes_on_the_results": {"notes": ["The plasma frequency is 4.52 eV in the ab plane and 4.56 along c, with a root mean square of 4.54. On their own k-mesh, these sums have 0.41 states per eV and atom at the Fermi level.", "The resistivity times λ is 14.7 × 10⁻¹⁶ Ω m² in the ab plane and 14.5 along c, with a harmonic mean of 14.6."]}, "run_times": {"this_property": ["r²SCAN single point with band energies (8 atoms, 392 k-points, bands at 58 k-points): 14 s on 4 vCPUs (AMD EPYC).", "r²SCAN single point with band energies, 6 runs (8 atoms, 392 k-points): from 9 s (bands at 168 k-points) to 22 s (bands at 1,175 k-points) on 16 vCPUs (AMD EPYC), summing to 87 s.", "BoltzTraP2, band interpolation and Boltzmann transport, 4 runs (8 atoms, 5 bands): from 5 s (58 irreducible k-points) to 13 s (1,175 irreducible k-points) on 4 vCPUs (AMD EPYC), summing to 28 s.", "Together these used 26 vCPU-minutes."]}}